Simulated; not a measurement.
{"formula": "NH4GaF4", "space_group": "I4/mcm", "property": "band gap", "method": {"name": "HSE06, without phonons or spin–orbit coupling, but for the values that name the coupling", "program": "dft"}, "notes": ["The remaining notes are on the crystal's structure and ground state.", "A real form can lie above another if it is made at high pressure or temperature. DFT can also misrank two forms, as r²SCAN puts rutile above anatase, and hcp Co above bcc."], "structure": {"cell": {"a": 5.218, "c": 12.646}, "sites": [["N", "4b", 0, 0.5, 0.25], ["H", "16l", 0.1123, 0.6123, 0.2026], ["Ga", "4c", 0, 0, 0], ["F", "8f", 0, 0, 0.1452], ["F", "8h", 0.1825, 0.6825, 0]], "relaxed_in": "r²SCAN+rVV10", "starting_structure": "a calculated one from the Materials Project"}, "values": {"band_gap_eV": 7.85, "gap_type": "direct", "valence_top_at": "Γ", "conduction_bottom_at": "Γ", "least_direct_gap_eV": 7.85, "band_gap_with_spin_orbit_eV": 7.84}, "ground_state": {"method": "r²SCAN+rVV10", "program": "dft", "energy_above_hull_meV_per_atom": 26, "band_gap_eV": 6.39, "magnetic_order": "none"}, "notes_on_the_results": {"notes": ["The gap with spin–orbit coupling is HSE06's, less the 0.01 eV that the coupling takes from the gap in r²SCAN on this structure.", "The remaining notes are on the crystal's structure and ground state.", "The crystal lies 26 meV per atom above another structure of this formula, one built by analogy with a form of NH₄AlF₄, in space group P4_2/mbc."], "on_the_method": {"known_error": "In our tests on 19 halides to which it gave over 6 eV, HSE06 was 2 eV narrower than the measured gap on average."}}, "run_times": {"this_property": ["HSE06 single point with band energies (20 atoms, 32 k-points, bands at 3 k-points): 17 s on 16 vCPUs (AMD EPYC).", "r²SCAN single point, 2 runs (20 atoms): 7 s (75 k-points) and 10 s (200 k-points) on 4 vCPUs (AMD EPYC).", "r²SCAN single point with band energies, 2 runs (20 atoms, 75 k-points): 7 s (bands at 10 k-points) and 10 s (bands at 38 k-points) on 4 vCPUs (AMD EPYC).", "r²SCAN+SOC single point with band energies (20 atoms, 75 k-points, with a search for the band edges over many further k-points): 11 s on 16 vCPUs (AMD EPYC).", "Together these used 9.7 vCPU-minutes.", "Of these, the runs added for a study of the band edges with spin–orbit coupling (methods run: r²SCAN, r²SCAN+SOC) used 5.2 vCPU-minutes.", "A calculation may also rest on runs that weren't added for it."]}}